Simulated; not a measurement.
{"formula": "In3GaAs4", "space_group": "P-43m", "property": "shifts of the vibrations at Γ with pressure", "method": {"name": "harmonic modes at Γ, from force constants by displacements in r²SCAN+rVV10, in cells with 1% less and more volume, with the shape and atoms relaxed", "program": "The DFT code, with our own scripts for the modes and their slopes", "known_error": "In our tests on 14 insulators without moments, half of 62 measured slopes, all under 10 cm⁻¹ per GPa, were met within 0.4, and nine in ten within 1.1."}, "notes": ["A Grüneisen parameter is −d ln ν/d ln V, and a slope is that times the frequency over the bulk modulus, both at zero pressure and 0 K.", "In our tests, two codes' Grüneisen parameters differed by up to 0.15 for lines above 170 cm⁻¹, and mostly by up to 0.4 for those from 90 to 150, and none under 90 was compared. For a line near 90 cm⁻¹ that pressure softens fast, they were −5.9 and −4.4.", "Polar modes are taken at their transverse frequencies."], "caution": "The crystal's structure or ground state is in some doubt; see the notes after the results.", "values": {"highest_mode_slope_cm-1_per_GPa": 6.1, "highest_mode_gruneisen_parameter": 1.64, "least_gruneisen_parameter_of_modes_from_50_cm-1": -2.1, "modes": [{"frequency_cm-1": 52, "symmetry": "T1", "allowed_in": "neither Raman nor infrared", "gruneisen_parameter": -2.1, "slope_cm-1_per_GPa": -1.8, "kinetic_energy_and_motion": "In 69%, As 31%"}, {"frequency_cm-1": 62, "symmetry": "T2", "allowed_in": "Raman and infrared", "gruneisen_parameter": -1.7, "slope_cm-1_per_GPa": -1.6, "kinetic_energy_and_motion": "In 42%, As 33%, Ga 25%"}, {"frequency_cm-1": 185, "symmetry": "T2", "allowed_in": "Raman and infrared", "gruneisen_parameter": 1.08, "slope_cm-1_per_GPa": 3.1, "kinetic_energy_and_motion": "In 74%, Ga 19%"}, {"frequency_cm-1": 201, "symmetry": "A1", "allowed_in": "Raman", "gruneisen_parameter": 1.44, "slope_cm-1_per_GPa": 4.6, "kinetic_energy_and_motion": "As 100%"}, {"frequency_cm-1": 206, "symmetry": "E", "allowed_in": "Raman", "gruneisen_parameter": 1.18, "slope_cm-1_per_GPa": 3.8, "kinetic_energy_and_motion": "As 100%; stretches In–As"}, {"frequency_cm-1": 216, "symmetry": "T2", "allowed_in": "Raman and infrared", "gruneisen_parameter": 1.41, "slope_cm-1_per_GPa": 4.8, "kinetic_energy_and_motion": "As 68%, In 31%; stretches In–As"}, {"frequency_cm-1": 223, "symmetry": "T1", "allowed_in": "neither Raman nor infrared", "gruneisen_parameter": 1.53, "slope_cm-1_per_GPa": 5.4, "kinetic_energy_and_motion": "As 69%, In 31%; stretches In–As"}, {"frequency_cm-1": 234, "symmetry": "T2", "allowed_in": "Raman and infrared", "gruneisen_parameter": 1.64, "slope_cm-1_per_GPa": 6.1, "kinetic_energy_and_motion": "As 50%, Ga 45%; stretches Ga–As"}], "bulk_modulus_GPa": 63}, "structure": {"cell": {"a": 5.973}, "sites": [["In", "3c", 0, 0.5, 0.5], ["Ga", "1a", 0, 0, 0], ["As", "4e", 0.2395, 0.2395, 0.2395]], "relaxed_in": "r²SCAN+rVV10", "starting_structure": "an ordered model of a disordered alloy, made by putting other elements into a structure from the Materials Project or the Crystallography Open Database and relaxing it with the learned potential PET-OMat"}, "ground_state": {"method": "r²SCAN+rVV10", "program": "dft", "energy_above_hull_meV_per_atom": 15, "magnetic_order": "none"}, "notes_on_the_results": {"notes": ["A separate calculation of its harmonic spectrum, by frozen waves, found no imaginary mode at its own wavevectors.", "The remaining notes are on the crystal's structure and ground state.", "In r²SCAN+rVV10, a gap as narrow as this crystal's is often half the real one, or less."]}, "run_times": {"this_property": ["r²SCAN+rVV10 relaxation in a fixed cell, 3 runs (8 atoms, 256 k-points): from 5 s (1 step) to 8 s (2 steps) on 16 vCPUs (AMD EPYC), summing to 19 s.", "r²SCAN+rVV10 finite-difference Γ-point phonons with their ground state, 4 runs (8 atoms): from 47 s (256 k-points) to 1.9 min (686 k-points) on 16 vCPUs (AMD EPYC), summing to 6.1 min.", "Together these used 1.7 vCPU-hours."]}}